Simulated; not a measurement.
{"fragment": "CO", "formula": "CO", "covered_by": "F*, 12 in the cell, or 11.8 a nm²", "face": "Ru(0001)", "about": "Part of a network of reactions for the thermal atomic layer deposition of Ru on itself. The slab was cut from the crystal at rev-vdW-DF2's lattice (a = 2.711, c = 4.276 Å), and is 6.4 Å thick, with its lowest 50% of atoms held. In rev-vdW-DF2's tests of this slab with Cl, CO and an adatom, a finer k-mesh than the energies' moved an energy of adsorption by up to 0.01 eV (0.5%), a wider cell (where the site was the same) by 0.01 eV (0.6%), and more held layers by 0.07 eV (3.3%), where the percentages are of those energies' mean size.", "method": "Plane-wave PAW DFT in our DFT code. rev-vdW-DF2 made the structures and vibrations, from starts that learned potentials proposed, and r²SCAN+rVV10, optB88-vdW and RPBE are single points on those structures. optB88-vdW is close kin to rev-vdW-DF2, so their agreement shows little. RPBE has no dispersion, so it binds large fragments too weakly, to the slab and to each other. A star marks what is adsorbed. Energies are electronic, with no zero-point energy unless they say so. PET-MAD ran with D3 dispersion. The slab is Ru64, with its lowest 32 atoms held, in a cell of 1.02 nm² by 22.5 Å, with a dipole correction. Its k-mesh is 2×2 shifted for structures and 3×3 shifted for energies, which are extrapolated from a Gaussian smearing of 0.2 eV. Each energy had a search for lower electronic states. rev-vdW-DF2's also tested for a magnet, and the other methods have spin only where it found one. In a bond or a structure the slab's atoms are marked (s) and the layer's (l), and z is from the slab's highest atom under the layer alone. Atoms count as bonded within 1.22 times the sum of their covalent radii plus 0.1 Å, and hollows of different stacking aren't told apart. Wavenumbers are with the slab held still, so by the reduced mass the stretch of a bond to one of its atoms is too low, by up to about half where that atom is much the lighter. The layer is held still too, so the stretch of a heavy atom's bond to one of its light atoms can be several times too low. The layer's copies are spectators, and whatever the equation names is added to them. Every structure has that same count, which stay whole on the slab but are arranged anew, and its energy is taken against the layer alone, as its own search arranged it, which needn't be the lowest way. What is added can squeeze the spectators into the rest of a small cell, which can cost more than on a wide face at this coverage. Only a metal atom that is added, bare or in a complex, may bond to spectators, and not if one of its ligands is their like. Any other bond to one counts as another species, and so as another step. Whether such a layer would form, or last at a process's temperature, isn't tested here.", "the_layer_alone_in_rev-vdW-DF2": {"copies_by_their_bonds": {"F to 3 Ru": 8, "F to 1 Ru": 4}}, "known_errors": ["Against 9 binding energies of H, O and small molecules on Ru, Rh and Ir, derived from measurements, the mean absolute error was 0.33 eV (29% of the mean size) in rev-vdW-DF2, 0.49 (43%) in r²SCAN+rVV10, 0.33 (29%) in optB88-vdW and 0.29 (25%) in RPBE. In rev-vdW-DF2, all of them were too strong. RPBE's error is mostly that of NH₃ and two alkanes, which it binds too weakly or not at all. In rev-vdW-DF2, 7 differences between them of over 0.2 eV (0.61 on average) were 25% off, and 100% had the right sign. So rev-vdW-DF2 missed our pass mark (0.2 eV and 25%, with differences under 50% off and 85% right in sign). Trends between faces are barely tested. No measured case had a halogen, a precursor or a large ligand, or was on Mo or a compound.", "That check is of clean faces. Among spectators only two values were checked, water's binding among O on Ru and CO's barrier to burning among O on Rh (with 0.44 of a layer, against the measured 0.5), and the mean absolute error was 0.18 eV (20% of the mean size) in rev-vdW-DF2, 0.33 (37%) in r²SCAN+rVV10, 0.18 (21%) in optB88-vdW and 0.27 (30%) in RPBE. These are too few for a pass.", "A lower arrangement may exist. A fragment that is no step's reactant has seldom had such a start.", "Of 161 random states and tops on covered faces, a search twice as long from another seed found one lower by over 0.1 eV for 29 (18%), by 1.12 eV at most, and only a higher one for 25. It found one for 1 of the 2 that had none.", "In 14 random cases with no spin in the narrower cells, VASP's r²SCAN+rVV10 gave the saddles' heights over their two ends within 0.008 eV of this program's on average (1.0% of their mean size), and 0.04 eV at worst."], "search": "The learned potential PET-MAD relaxed 72 starts, and then 32 changes to the lowest. Another learned potential relaxed the lowest again. DFT relaxed 5 of the proposed structures.", "reaction": "CO(g) → CO*", "its_energy_eV": {"covered": {"rev-vdW-DF2": -1.46, "r²SCAN+rVV10": -1.5, "optB88-vdW": -1.42, "RPBE": -0.88, "range": "0.62 eV, 47% of their mean size (0.08 eV without RPBE)", "signs": "agree"}, "clean": {"rev-vdW-DF2": -2.03, "r²SCAN+rVV10": -2.22, "optB88-vdW": -1.99, "RPBE": -1.65}}, "rise_from_the_clean_face_eV": {"rev-vdW-DF2": 0.57, "r²SCAN+rVV10": 0.72, "optB88-vdW": 0.56, "RPBE": 0.77, "range": "0.21 eV, 32% of their mean size (0.16 eV without RPBE)", "signs": "agree"}, "in_rev-vdW-DF2": {"bonded": "C to 1 Ru", "bonded_on_the_clean_face": "C to 1 Ru", "bonds_to_the_slab_Å": {"C1–Ru(s)": [1.97]}, "own_bonds_Å": {"C1–O2": 1.14}, "bader_charge_e": 0.05, "bader_charges_e": {"C1": 1.06, "O2": -1.01}, "work_function_eV": {"the_layer_alone": 7.5, "with_it": 7.62}, "wavenumbers_cm-1": "84 95 355 383 384 2090", "to_the_nearest_spectators_Å": ["C1–F(l) 2.86", "C1–F(l) 2.86", "C1–F(l) 2.87"], "structure_Å": "C1 0.00 0.00 1.96; O2 0.03 0.02 3.09; Ru(s) -0.02 -0.01 -0.01; F(l) -1.38 2.51 1.87; F(l) 1.48 -2.44 1.87; F(l) -2.87 0.07 1.87"}, "run_times": ["a search for a fragment's layers with the learned potential PET-MAD (88 atoms): 1,569 s on 16 vCPUs (AMD EPYC).", "anneals by molecular dynamics, and relaxations with a learned potential, and not DFT (76 atoms): 120 s on one shared H100.", "relaxations with a learned potential, and not DFT, 2 runs (76 to 78 atoms): 2 s each on one shared H100.", "rev-vdW-DF2 relaxation of a slab in our DFT code, 9 runs (76 to 78 atoms): 44 to 253 s each on 16 vCPUs (AMD EPYC, Intel Xeon).", "rev-vdW-DF2 single point on a slab in our DFT code, with a search for lower electronic states, 3 runs (76 to 78 atoms): 32 to 803 s each on 16 vCPUs (AMD EPYC, Intel Xeon).", "a search for a fragment's poses with the learned potential PET-MAD (66 atoms): 100 s on 16 vCPUs (AMD EPYC).", "a search for a fragment's poses among spectators with the learned potential PET-MAD (78 atoms): 390 s on 16 vCPUs (Intel Xeon).", "r²SCAN+rVV10 single point on a slab in our DFT code, with a search for lower electronic states, 2 runs (76 to 78 atoms): 122 to 324 s each on 16 vCPUs (AMD EPYC, Intel Xeon).", "optB88-vdW single point on a slab in our DFT code, with a search for lower electronic states, 2 runs (76 to 78 atoms): 39 to 51 s each on 16 vCPUs (AMD EPYC).", "RPBE single point on a slab in our DFT code, with a search for lower electronic states, 2 runs (76 to 78 atoms): 35 to 74 s each on 16 vCPUs (AMD EPYC).", "rev-vdW-DF2 force constants of an adsorbate by finite differences in our DFT code (78 atoms): 589 s on 16 vCPUs (Intel Xeon)."]}